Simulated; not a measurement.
{"kind": "the pinning of a ferroelectric domain wall by a point defect", "material": "Hf₀.₅Zr₀.₅O₂ (ordered, in planes that alternate along c)", "phase": "the polar orthorhombic phase (Pca2₁), with its long axis a, its polar and spacer layers of oxygen stacked along b, and its polar axis c. Its non-polar parent is taken as the cubic fluorite", "condition": "on its own relaxed lattice", "wall": "180° wall on (100), with the tetragonal pattern kept and the polar layers in register", "domains": "B is A under the operation (−a,b,−c) about a cation's site of the cubic fluorite. The tetragonal pattern is the oxygen columns' alternating shift along a.", "route": "As the wall moves, each oxygen stays within its own tetrahedron of cations.", "defect": "Al in place of Hf, with a charge of −1", "site": "at (0, 0, 0) of the non-polar parent's cell", "method": "Plane-wave PAW DFT at 0 K, with no applied field and no zero-point energy, in our DFT code, whose builds are named with the runs below. The main method is r²SCAN+rVV10, on whose forces the structures were relaxed. The periodic cell has 192 sites and two walls, and is 42 Å long. Its vectors are held at the clean cell's, midway through a step. The defect repeats every 7.1 Å along the wall, one to 51 Å², and every energy is for that area. A uniform background balances its charge, with no correction. Its images make a charged sheet, whose field can attract a wall that is more polarisable than a domain. One wall was put at 6 places, 2.6 Å apart. At each, the defect began on its own site, wherever the switching had carried that, and its diffusion wasn't searched. Deep in a domain the defect lies 11.8 Å or more from either wall. Each time DFT relaxed it, the learned potential PET-MAD then relaxed 11 shaken copies, and DFT tried the lowest other forms that it found, and those from the wall's other places, if any. PET-MAD also relaxed up to 8 starts each time with one nearby oxygen moved by about 1 Å. DFT tried up to three low forms from those, and any like forms from the other places, short of a hop, which lowered none of the structures. A wall's stated distance leaves out any slide or lean of under a fifth of a step. At its lowest place, the host's moves and any empty site count from a clean cell whose wall lies only about there, which can shift them by 0.1 Å or more. A climbing elastic band joins each place to the next. It began on the clean wall's path, and on another too where PET-MAD found a lower one from other orders of the moving rows. The values in r²SCAN, PBEsol, LDA and HSE06 are single points on the main method's structures, stretched to each one's own lattice, which tend to agree better than separate relaxations would. Our DFT code's energies are on a shifted 2×2×1 k-mesh, at a cutoff of 540 eV (510 in HSE06). Its search for lower electronic states was on for each of those points, which were closed shells, without spin.", "numerical_checks": "For 55 cases in AlN, GaN and ZnO, a cell of 1.5 or 2 times the area, with longer columns, changed 54 bindings by 0.012 eV on average (7% of their mean size, and 0.15 eV at most, though some under 0.04 eV rose by half or more), and one by 0.22 eV, or 46% (GaN's N vacancy with a charge of +3, which took another form in the wider cell). But the barrier through the defect, less the clean wall's, fell in 46 of the 47 that have one, on average by about 100% of its mean size, and in nine enough to change its sign. For three defects in PbTiO₃, at 2.25 times the area, those two changes were 27% and 87%. For six at HfO₂'s Pbca wall, at twice the area, they were 7% and 104%, and for a charged vacancy the second changed sign. At another of HfO₂'s (010) walls three bindings fell by 8 to 38%, most for a charged vacancy that had held the wall partway through a step. So barriers, and such bindings, hold only for the cell that is named. Other walls of fluorites, and the niobates, hadn't been compared so. In 16 cases VASP's bindings on the same structures differed by 4% on average. Three times as many shaken copies changed none of 15 defects in AlN, HfO₂ and PbTiO₃ by over 1 meV, but shakes can miss a lower form altogether. Only fluorites can have had such starts, and the method says if they did. ", "series": ["The 180° wall on (100), with the tetragonal pattern kept and the polar layers in register, moving so that each oxygen stays within its own tetrahedron of cations, in Hf₀.₅Zr₀.₅O₂ (ordered, in planes that alternate along c), on its own relaxed lattice, with a defect at (0, 0, 0) of the non-polar parent's cell, in a supercell of 192 sites, changing the defect", "The 180° wall on (100), with the tetragonal pattern kept and the polar layers in register, moving so that each oxygen stays within its own tetrahedron of cations, with Al in place of a cation, with a charge of −1, at (0, 0, 0) of the non-polar parent's cell, in a supercell of 192 sites, changing the crystal"], "lab_check": "No measured wall energy, barrier or binding energy was found for HfO₂ or ZrO₂, so these values are unchecked. Of the first twelve 180° walls calculated in Hf₀.₅Zr₀.₅O₂, the main method's lowest is the one that is locally Pbca, which is the one that has been imaged (PMC8814215). That is a weak test, since earlier calculations agree. A preprint's line scans find more La at two of HfO₂'s walls than in the domains (arXiv:2603.15041), and our mark, set beforehand, was that La paired with a vacancy binds by over 0.05 eV at more than half of the walls. It does so at four of the six that were calculated, one of them by only 0.07 eV, and the other two give no binding, since the vacancy hops. That too is weak, as it tests only a sign, and our rule for telling a hop was settled after those runs.", "doubts": ["A free wall's step shifts one domain by 0.6 Å against the other. The fixed cell hinders that, which favours places midway through a step.", "Some of these results are doubtful; see the notes after them."], "frame": "The wall lies in the xy plane, with the domain A above it and B below, and a step moves it upwards, so that B grows. From the non-polar parent, A's cations are shifted against its anions towards +x, and B's towards −x, and at a 90° wall both towards +z as well. A row is a line of atoms along x.", "meanings": "The binding energy is how far the lowest of the wall's places lies below the defect deep in the domain that it prefers. It's about zero or negative for a defect that repels the wall. The highest climb is the largest rise from any place to a later one as the wall passes, where steps beyond those calculated are taken to have the clean barrier.", "binding_energy_eV": {"r²SCAN+rVV10": -0.038, "r²SCAN": -0.039, "PBEsol": -0.032, "LDA": -0.019, "HSE06": -0.027}, "energy_deep_in_B_less_that_deep_in_A_eV": {"r²SCAN+rVV10": -0.033, "r²SCAN": -0.033, "PBEsol": -0.03, "LDA": -0.031, "HSE06": -0.025}, "clean_wall's_barrier_eV": {"r²SCAN+rVV10": 0.281, "r²SCAN": 0.292, "PBEsol": 0.294, "LDA": 0.293, "HSE06": 0.297}, "barrier_of_the_step_through_the_defect_upwards_and_downwards_eV": {"r²SCAN+rVV10": [0.097, 0.097], "r²SCAN": [0.087, 0.088], "PBEsol": [0.106, 0.109], "LDA": [0.097, 0.099], "HSE06": [0.088, 0.089]}, "highest_climb_to_pass_the_defect_upwards_and_downwards_eV": {"r²SCAN+rVV10": [0.295, 0.328], "r²SCAN": [0.317, 0.35], "PBEsol": [0.31, 0.34], "LDA": [0.304, 0.327], "HSE06": [0.321, 0.347]}, "agreement": "The methods agree on the sign of the defect's binding energy to the wall, and span 51% of the largest value. The methods agree on the sign of the barrier of the step through the defect, as the mean of its two directions, less the clean wall's, and span 12% of the largest value. The methods agree on the sign of the highest climb to pass the defect, in the harder direction, less the clean wall's barrier, and span 40% of the largest value.", "as_the_wall_passes": {"states": ["defect deep in A", "wall 6.6 Å below the defect", "top of band 1", "wall 3.9 Å below the defect", "top of band 2", "wall 1.3 Å below the defect", "top of band 3", "wall 1.3 Å above the defect", "top of band 4", "wall 3.9 Å above the defect", "top of band 5", "wall 6.6 Å above the defect", "defect deep in B"], "energies_eV": {"r²SCAN+rVV10": [0.0, 0.006, 0.29, 0.075, 0.295, 0.019, 0.116, 0.019, 0.293, 0.073, 0.288, 0.005, -0.033], "r²SCAN": [0.0, 0.007, 0.308, 0.086, 0.317, 0.043, 0.129, 0.042, 0.315, 0.084, 0.306, 0.006, -0.033], "PBEsol": [0.0, 0.005, 0.304, 0.07, 0.31, 0.022, 0.128, 0.018, 0.307, 0.068, 0.3, 0.002, -0.03], "LDA": [0.0, 0.006, 0.296, 0.057, 0.28, -0.01, 0.087, -0.012, 0.277, 0.055, 0.292, 0.003, -0.031], "HSE06": [0.0, 0.001, 0.307, 0.079, 0.321, 0.042, 0.13, 0.041, 0.32, 0.077, 0.306, 0.001, -0.025]}}, "in_r²SCAN+rVV10": {"clean_wall_energy_mJ_per_m2": 250, "single_domain": {"lattice_Å": {"a": 5.251, "b": 5.039, "c": 5.063}, "change_of_polarisation_as_the_wall_passes_by_Berry_phases_µC_per_cm2": 107.8}, "deep_in_A": {"Al in place of Hf": {"distances_to_the_nearest_counter_ions_Å": [1.89, 1.89, 1.99, 2.01, 2.07, 2.16, 2.79, 3.16], "Bader_charge": 2.59}, "furthest_move_of_a_host_atom": "O, by 0.29 Å"}, "deep_in_B": {"Al in place of Hf": {"distances_to_the_nearest_counter_ions_Å": [1.89, 1.89, 1.98, 2.01, 2.06, 2.16, 2.78, 3.16], "Bader_charge": 2.59}, "furthest_move_of_a_host_atom": "O, by 0.28 Å"}, "at_the_lowest_of_the_wall's_places": {"Al in place of Hf": {"distances_to_the_nearest_counter_ions_Å": [1.89, 1.89, 1.99, 2.0, 2.05, 2.17, 2.82, 3.12], "Bader_charge": 2.59}, "furthest_move_of_a_host_atom": "O, by 0.31 Å"}}, "from_the_last_filled_level_to_the_first_empty_one_on_the_k-mesh_deep_in_A_deep_in_B_and_at_the_lowest_place_eV": {"about": "The charged sheet bends the bands across this cell, which can narrow these by 1 eV or more, and in a squat cell its images can widen them. So they're neither the crystal's gap nor a lone defect's level.", "r²SCAN+rVV10": [3.76, 3.86, 3.7], "HSE06": [4.83, 4.92, 4.77], "with_the_walls_and_no_defect": {"r²SCAN+rVV10": 4.38, "HSE06": 5.51}}, "structure_in_r²SCAN+rVV10": {"about": "The atoms within 3.9 Å of the defect at the lowest of the wall's places, in Å from it.", "atoms": ["Al 0.000 0.000 0.000", "O -0.876 -1.352 0.986", "O 1.634 -0.873 -0.395", "O -0.773 -0.890 -1.604", "O 0.934 1.083 1.400", "O -1.319 1.359 -0.776", "O 1.139 1.457 -1.132", "O -1.580 1.334 1.916", "O 1.598 -1.528 2.204", "Zr 2.370 0.083 -2.136", "Zr -2.605 0.079 -2.088", "Zr 2.312 2.470 0.450", "Hf -0.129 2.430 -2.429", "Zr 2.412 -2.582 0.459", "Hf -0.133 -2.590 -2.471", "Hf -0.213 -2.405 2.674", "O -3.477 -0.888 -0.421", "Zr -2.651 2.456 0.459", "Hf -0.211 2.547 2.763", "Zr -2.751 -2.569 0.450", "Zr 2.282 0.170 3.023", "O 1.677 -1.612 -3.035", "O -0.912 3.585 1.041"]}, "notes_on_the_results": {"doubts": ["By symmetry the defect's site is alike in both domains, so the 0.03 eV between them comes from the cell's size, the walls' potential or a missed form.", "The clean barrier in this cell is 11% below that of the same wall in its narrowest cell, for equal areas."]}, "run_times": ["r²SCAN+rVV10 relaxation of the unit cell in our DFT code, with starts or steps proposed by the learned potential PET-MAD, and its Berry phases (12 atoms): 55 s on 8 vCPUs (AMD EPYC).", "r²SCAN+rVV10 relaxations and elastic bands of a clean wall in our DFT code, with starts or steps proposed by the learned potential PET-MAD and a rough term for long-range fields (96 atoms): 2,003 s on 16 vCPUs (AMD EPYC).", "r²SCAN+rVV10 single points in our DFT code, with a search for lower electronic states, 3 runs (96 to 192 atoms): 882 to 2,753 s each on 16 vCPUs (AMD EPYC, Intel Xeon).", "r²SCAN+rVV10 relaxations and elastic bands of the clean wall in the defect's cell, in our DFT code, with starts or steps proposed by the learned potential PET-MAD (192 atoms): 2,505 s on 32 vCPUs (AMD EPYC).", "r²SCAN+rVV10 relaxations of the defect with the wall at one place, in our DFT code, with starts or steps proposed by the learned potential PET-MAD, 8 runs (192 atoms): 212 to 430 s each on 16 vCPUs (AMD EPYC, Intel Xeon).", "r²SCAN+rVV10 relaxations in our DFT code, where the defect's forms at the wall's places differed, from each other's: 12 s on 16 vCPUs (Intel Xeon).", "a search by the learned potential PET-MAD for forms of the defect with one anion moved far, and r²SCAN+rVV10 relaxations in our DFT code of any low ones, 8 runs: 84 to 155 s each on 16 vCPUs (AMD EPYC, Intel Xeon).", "r²SCAN+rVV10 elastic bands of one step of the wall, in our DFT code, with starts or steps proposed by the learned potential PET-MAD, 5 runs (192 atoms): 1,737 to 2,899 s each on 16 vCPUs (AMD EPYC, Intel Xeon).", "r²SCAN relaxation of the unit cell in our DFT code, with starts or steps proposed by the learned potential PET-MAD, and its Berry phases (12 atoms): 61 s on 8 vCPUs (AMD EPYC).", "r²SCAN single points in our DFT code, with a search for lower electronic states, 2 runs (192 atoms): 1,176 to 2,588 s each on 16 vCPUs (AMD EPYC).", "PBEsol relaxation of the unit cell in our DFT code, with starts or steps proposed by the learned potential PET-MAD, and its Berry phases (12 atoms): 62 s on 8 vCPUs (AMD EPYC).", "PBEsol single points in our DFT code, with a search for lower electronic states, 2 runs (192 atoms): 437 to 1,391 s each on 16 vCPUs (Intel Xeon).", "LDA relaxation of the unit cell in our DFT code, with starts or steps proposed by the learned potential PET-MAD, and its Berry phases (12 atoms): 55 s on 8 vCPUs (AMD EPYC).", "LDA single points in our DFT code, with a search for lower electronic states, 2 runs (192 atoms): 300 to 726 s each on 16 vCPUs (AMD EPYC, Intel Xeon 6975P-C).", "HSE06 relaxation of the unit cell in our DFT code, with starts or steps proposed by the learned potential PET-MAD (12 atoms): 60 s on 8 vCPUs (AMD EPYC).", "HSE06 single points in our DFT code, with a search for lower electronic states (192 atoms): 170 s on one H100.", "HSE06 single points in our DFT code, with a search for lower electronic states (192 atoms): 10,869 s on 32 vCPUs (AMD EPYC)."]}